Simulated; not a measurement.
{"property": "adsorption energy", "adsorbate": "GaMe3", "adsorbate_name": "trimethylgallium", "adsorbate_formula": "C3H9Ga", "surface": "bare Re(0001)", "series": ["Adsorption of the compounds MMe3 on bare Re(0001), changing the central atom M", "Adsorption of GaMe3 on the close-packed faces of bare metals, changing the metal"], "definition": "The energy of the slab with one adsorbate, less those of the relaxed clean slab and the free adsorbate, so that a negative one means binding. It has no zero-point, thermal or spin–orbit term.", "method": "Plane-wave PAW DFT, with a dipole correction and Gaussian smearing of 0.2 eV, extrapolated to none. r²SCAN+rVV10 relaxed the slabs at a cutoff of 570 eV with a shifted 2×2 mesh, and their energies are single points with a Γ-centred 3×3 mesh. rev-vdW-DF2 and vdW-DF2 each relaxed the lowest structure and its references again, with no search of its own (so a looser form may be lower in it) and with the slab scaled to its own lattice, at 510 eV (570 for vdW-DF2). The free adsorbate is in a box, at Γ with 0.01 eV of smearing, relaxed from a conformer that the learned potential OrbMol chose. The DFT code's cutoffs are the middle of a smooth edge, and its single points have its search for lower electronic states. The slab's runs have no spin.", "slab": "The slab was cut from the bulk crystal, with 4 atomic layers. The lowest 2 are held at the bulk's places. Its cell has 64 Re, and one adsorbate on one side, which is 0.95 per nm².", "search": "The learned potential PET-MAD with D3 and another learned potential proposed poses from 240 starts and 48 further moves. DFT took a few steps in 13 trials, and went on to relax 6. The search was for the whole molecule, and didn't look for its reactions, whose products may lie much lower. Starts were put in contact, so a barrier may lie between the gas and a structure here.", "known_errors": "Against 16 measured energies of NH₃ and small organic molecules on Cu, Ag, Au and Pt, r²SCAN+rVV10 failed our check. It missed them by 0.22 eV on average (31% of their mean), always binding too strongly, and changes between like cases by 0.22 eV (42%). The other methods' errors in the energies were 11% in rev-vdW-DF2, 34% in vdW-DF2 and 55% in RPBE (4 cases). None of those adsorbates had Ga. Against the RPA on its own structures, on Cu, Ru, Mo and TiN, r²SCAN+rVV10 bound molecules more strongly by 0.42 eV on average (44%, in 38 cases), and atoms and radicals by 0.45 eV (12%, in 17). rev-vdW-DF2 did so by 21% and 13%. In 70 random cases, two searches that were at least as thorough as this one differed by over 0.05 eV in five (by up to 1.2 eV, or about 50%), and in a sixth only one of them found a minimum with the molecule whole. So a lower structure is missed in a few per cent or more. In 25 cases, 1.3 to 2 times the area moved the energy by 0.02 eV on average (1%), and 0.19 at most. On ten metallic faces two more held layers moved CO's and O's energies by 0.06 eV on average (2%), and by 0.13 at most.", "adsorption_energy_eV": {"r²SCAN+rVV10": -1.87, "rev-vdW-DF2": -1.48, "vdW-DF2": -0.56}, "agreement": "The 3 functionals agree on the sign. They span 1.31 eV, or 70% of r²SCAN+rVV10's value.", "lower_product_from_another_start": {"about": "So in r²SCAN+rVV10 the whole adsorbate is at best metastable. The barrier to this wasn't calculated and may be high, and other products may lie lower.", "binding": "It is split into CH3Ga (bonded to the surface's Re) and 2 × CH3 (bonded to the surface's Re). Within the adsorbate 2 Ga–C bonds opened.", "energy_from_the_same_zero_eV": {"r²SCAN+rVV10": -3.68, "rev-vdW-DF2": -3.23, "vdW-DF2": -1.52}}, "log10_of_the_desorption_rate_per_s": {"about": "Only an estimate, which takes the binding energy for the barrier. Its prefactor of 1e16 per second is assumed, and could be off by two or three powers of ten. Each 0.1 eV of error in the energy is about another, and r²SCAN+rVV10 mostly binds too strongly, so the true rate is probably higher, and may lie outside the range. A reaction may come first.", "150 °C": {"r²SCAN+rVV10": -6, "range_over_the_functionals": [-6, 9]}, "300 °C": {"r²SCAN+rVV10": 0, "range_over_the_functionals": [0, 11]}}, "in_r²SCAN+rVV10": {"geometry": {"about": "A bond here is a distance within 0.4 Å of the sum of two covalent radii, or 0.3 Å with H.", "binding": "Its Ga is bonded to 3 Re of the surface, in a hollow with an atom of the next layer beneath it.", "bonds_to_the_surface": {"adsorbate Ga (which had bonds to 3 C) to surface Re": {"ang": [2.69, 2.69, 2.69], "bond_index_ICOBI": [0.27, 0.27, 0.27]}}, "height_of_its_lowest_Ga_over_the_outermost_Re_ang": 2.18, "its_most_changed_bonds_free_and_adsorbed_ang": {"Ga–C": [[1.96, 2.016], [1.96, 2.016], [1.96, 2.016]], "C–H": [[1.092, 1.111], [1.093, 1.109], [1.093, 1.109], [1.09, 1.092]]}, "angles_free_and_adsorbed_deg": {"at its bonded Ga": [[119.9, 120.0, 120.1], [112.4, 112.6, 112.6]]}, "largest_move_in_the_slab_but_for_H_ang": {"Re": 0.09}, "shortest_distance_to_its_periodic_images_ang": 6.15}, "parts_of_the_energy_eV": {"straining_the_slab": 0.2, "straining_the_adsorbate": 0.65, "between_its_periodic_images_without_the_slab": 0.0, "joining_the_two_in_those_shapes": -2.72}, "rVV10's_term_within_the_whole_eV": -0.66, "bader_charges_e": {"net_on_the_adsorbate's_atoms": -0.26, "at_its_closest_bonds_before_and_after": {"adsorbate Ga (which had bonds to 3 C)": [1.31, 1.03], "surface Re": [-0.08, 0.01]}}, "dipole_of_the_free_adsorbate_debye": 0.0, "work_function_clean_and_covered_eV": [5.11, 4.38], "d_band_centre_of_the_clean_site_from_the_fermi_level_eV": {"Re": -0.39}, "other_relaxed_structures": [{"binding": "Its Ga is bonded to 3 Re of the surface; 2 of its C are each bonded to 1 Re of the surface.", "closest_bonds": ["adsorbate Ga (which had bonds to 3 C) to surface Re, 2.69 Å", "adsorbate Ga (which had bonds to 3 C) to surface Re, 2.69 Å"], "energy_from_the_same_zero_eV": -1.83}, {"binding": "Its Ga is bonded to 3 Re of the surface, in a hollow with no atom of the next layer beneath it.", "closest_bonds": ["adsorbate Ga (which had bonds to 3 C) to surface Re, 2.68 Å", "adsorbate Ga (which had bonds to 3 C) to surface Re, 2.68 Å"], "energy_from_the_same_zero_eV": -1.8}], "structure": {"about": "In Å, from the slab's nearest atom, with z along the outward normal.", "cell_ang": [[11.006, 0.0, 0.0], [-5.503, 9.532, 0.0], [0.0, 0.0, 28.0]], "adsorbate": ["Ga -1.44 0.83 2.11", "C -3.11 -0.14 2.68", "H -3.86 -0.57 1.98", "H -3.67 0.57 3.28", "H -2.78 -0.99 3.28", "C 0.24 -0.14 2.67", "H -0.09 -0.99 3.27", "H 0.81 0.57 3.27", "H 0.99 -0.57 1.97", "C -1.44 2.76 2.68", "H -1.44 3.63 1.99", "H -2.34 2.89 3.28", "H -0.54 2.89 3.29"], "nearest_atoms_of_the_slab": ["Re 0.00 0.00 0.00", "Re -2.86 0.00 -0.01", "Re -1.43 2.48 0.00", "Re 1.32 -2.37 -0.09", "Re 2.72 0.04 -0.09", "Re -5.58 0.04 -0.09", "Re -4.19 -2.38 -0.08", "Re -2.83 4.82 -0.09", "Re -0.04 4.81 -0.08", "Re -1.43 -2.38 -0.09", "Re 1.34 2.43 -0.09", "Re -4.21 2.43 -0.09"]}}, "as_the_other_functionals_relaxed_it": {"rev-vdW-DF2": {"lattice_longer_by_percent": 0.5, "bond_from_its_Ga_to_Re_ang": 2.71}, "vdW-DF2": {"lattice_longer_by_percent": 3.0, "bond_from_its_Ga_to_Re_ang": 2.9}}, "orbital_levels_from_the_vacuum_eV": {"about": "An empty level within 1.2 eV of the vacuum is left out.", "r²SCAN+rVV10": {"free_adsorbate": {"highest_filled": -6.41}}}, "runs_below": "They are those on the slab with its adsorbate, and any that ran out of memory. The references' had like inputs, and are left out with their warnings. The first steps were stopped after six on purpose, which the DFT code can call a failure.", "run_times": ["relaxations with a learned potential, and not DFT (77 atoms): 35 s on one shared H100.", "search for poses with the learned potential PET-MAD-S 1.6.0 and D3 (77 atoms): 1,171 s on 16 vCPUs (AMD EPYC).", "r²SCAN+rVV10 first steps from several poses in the DFT code, 4 runs (77 atoms): 742 to 819 s each on 8 vCPUs (AMD EPYC, Intel Xeon).", "r²SCAN+rVV10 relaxation, 4 runs (77 atoms): 195 to 845 s each on 8 vCPUs (AMD EPYC, Intel Xeon).", "run in the DFT code that needed more memory: 398 s on 8 vCPUs (AMD EPYC).", "r²SCAN+rVV10 single point (77 atoms): 531 s on 16 vCPUs (Intel Xeon).", "r²SCAN+rVV10 single point, 3 runs (77 atoms): 379 to 879 s each on 8 vCPUs (AMD EPYC, Intel Xeon).", "rev-vdW-DF2 relaxation, 2 runs (77 atoms): 124 to 230 s each on 8 vCPUs (AMD EPYC, Intel Xeon).", "rev-vdW-DF2 single point, 2 runs (77 atoms): 93 to 110 s each on 8 vCPUs (AMD EPYC, Intel Xeon).", "vdW-DF2 relaxation, 2 runs (77 atoms): 207 to 439 s each on 8 vCPUs (AMD EPYC, Intel Xeon).", "vdW-DF2 single point, 2 runs (77 atoms): 95 to 118 s each on 8 vCPUs (AMD EPYC, Intel Xeon)."]}